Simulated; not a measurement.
{"material": "amorphous Sb₃₃Ge₁₄Te₅₃", "family": "selector and phase-change alloys", "design": {"base": "Te", "second": "Sb", "second_percent": 33, "third": "Ge", "third_percent": 14, "fourth": null, "fourth_percent": 0}, "nominal_atomic_percent": {"Ge": 14.0, "Sb": 33.0, "Te": 53.0}, "method": "One cell of this glass, which learned potentials quenched from the melt and DFT then relaxed. One cell's values scatter about the glass's. The melts were cooled under a load, which was chosen to bring six trial glasses near their measured densities. So fast a quench leaves more disorder than a real glass has, and the composition may really crystallise or unmix. VASP then calculated the cells in r²SCAN+rVV10 at one k-point, without spin. A learned potential proposes how the ions follow a strain or a field, and directions in which it slides are pinned. That can leave one cell's modulus a fifth too high. The moduli are Voigt's averages, an upper bound. Neighbours are counted within 0.4 Å of the sum of their covalent radii but not across four-membered rings, and their means are over the atoms. The mean bond length averages each kind of bond's median. The formation energy is from the elements' crystals and molecules, with no correction. The electrons' responses are plain r²SCAN's. The spectrum is of independent electrons on a finer mesh, with the empty bands raised by HSE06's shift. Tauc's line is fitted where α is 100,000 to 400,000 per cm. The index is at 1550 nm, from that spectrum alone. The index leaves out the defects' absorption, below the Tauc gap or under 0.25 eV in r²SCAN. A nearly gapless cell's index can be a fifth from the others'.", "check_against_measurements": {"summary": "Against measurements on chalcogenide films and glasses, this method's mean error, and its root-mean-square error in a change, were: density 3% low and 4% (32 cases, and 1 with no value); Young's modulus 14% low and 20% (32 cases); index 7% high and 11% (18 cases); dielectric constant κ 4% high and 24% (8 cases, and 2 with no value); Tauc gap 22% low and 29% (27 cases). Over amorphous materials of all sorts, they were 1% high and 2% for 50 bond lengths, and 1% high and 13% for 53 coordination numbers. Between like materials the Tauc gap did no better than predicting no change. There were too few cases to judge dielectric constant κ. No formation energy or thermal conductivity was compared.", "properties": {"density": {"bar": "met", "least_change_taken_as_resolved": "10%"}, "Young's modulus": {"bar": "missed, with an error in a change of 20%, against a bar of 13% and 44% for predicting no change", "least_change_taken_as_resolved": "22%"}, "refractive index": {"bar": "missed, with an error in a change of 11%, against a bar of 3.5% and 22% for predicting no change", "least_change_taken_as_resolved": "13%"}, "mean bond length": {"bar": "missed, with an error in a change of 2.7% among films, against a bar of 2% and 22% for predicting no change", "least_change_taken_as_resolved": "4%"}, "mean coordination number": {"bar": "missed, with an error in a change of 13% (15% among films), against a bar of 10% and 69% for predicting no change", "least_change_taken_as_resolved": "17%"}}, "failed": {"Tauc gap, between like materials": "an error in a change of 29%, against a bar of 9% and 24% for predicting no change"}}, "atoms_in_the_cell": {"Ge": 14, "Sb": 34, "Te": 54}, "density_g_per_cm3": 5.792, "youngs_modulus_gpa": 23.244, "mean_coordination": 2.686, "mean_bond_length_angstrom": 2.836, "formation_energy_ev_per_atom": 0.05, "bulk_modulus_gpa": 19.146, "shear_modulus_gpa": 8.956, "failures": [], "structure_from_the_learned_potential": {"cubic_cell_side_angstrom": 14.901, "positions_angstrom": {"Ge": [[12.601, 5.551, 12.741], [11.638, 14.583, 8.856], [14.276, 3.805, 13.701], [13.67, 2.585, 9.367], [8.958, 13.032, 12.444], [9.562, 1.52, 10.993], [13.735, 12.611, 7.148], [11.693, 14.542, 14.21], [7.145, 8.537, 6.821], [8.577, 7.498, 10.716], [4.543, 6.149, 9.182], [12.945, 8.104, 9.179], [5.636, 14.827, 5.365], [13.123, 7.912, 4.907]], "Sb": [[1.469, 4.965, 11.278], [1.289, 11.301, 9.906], [1.512, 5.713, 6.396], [0.159, 0.514, 0.738], [1.364, 10.261, 4.66], [4.426, 2.632, 11.439], [5.788, 14.109, 9.678], [7.756, 3.341, 4.756], [4.374, 10.803, 4.418], [14.585, 14.261, 11.12], [14.38, 8.321, 14.725], [2.714, 14.02, 12.903], [9.278, 6.346, 3.947], [6.77, 8.945, 0.576], [1.786, 14.798, 5.275], [12.773, 1.656, 5.703], [3.785, 7.147, 13.607], [14.409, 12.71, 13.578], [11.004, 9.864, 8.244], [0.991, 11.832, 2.212], [9.903, 11.268, 1.207], [11.357, 8.044, 2.901], [3.597, 7.128, 2.84], [3.212, 3.518, 14.824], [5.128, 14.531, 14.406], [14.166, 4.518, 2.829], [5.49, 6.329, 5.518], [4.703, 12.049, 7.06], [9.818, 2.54, 2.84], [9.728, 10.507, 4.016], [7.524, 12.378, 4.541], [9.453, 14.632, 4.736], [8.09, 6.422, 13.112], [10.175, 4.473, 12.254]], "Te": [[10.001, 5.591, 9.659], [7.735, 0.31, 2.079], [13.688, 5.269, 10.286], [3.491, 7.847, 6.814], [7.568, 11.26, 7.189], [12.965, 12.145, 9.745], [10.668, 13.902, 1.795], [3.858, 1.072, 6.968], [13.171, 10.463, 5.299], [9.457, 8.448, 14.59], [2.521, 3.91, 8.891], [5.709, 1.882, 3.368], [1.042, 10.484, 12.673], [9.658, 7.672, 6.97], [6.155, 12.909, 12.274], [3.058, 14.684, 10.135], [9.757, 9.828, 10.795], [2.461, 1.679, 1.947], [4.087, 10.691, 9.519], [3.744, 13.378, 3.378], [5.985, 2.217, 13.895], [9.228, 0.628, 13.552], [7.92, 1.191, 6.655], [1.651, 12.257, 6.692], [7.56, 8.712, 3.634], [6.492, 4.889, 7.696], [2.266, 7.673, 11.194], [0.448, 9.009, 8.441], [14.259, 13.901, 3.26], [5.495, 5.228, 11.68], [5.095, 5.334, 1.296], [6.691, 1.896, 9.953], [7.102, 11.727, 0.859], [5.724, 8.994, 12.775], [14.586, 0.262, 7.622], [1.233, 1.584, 12.913], [11.681, 12.024, 13.09], [11.031, 13.136, 6.608], [13.406, 10.358, 1.53], [2.995, 9.105, 0.861], [13.0, 6.436, 7.036], [12.964, 2.484, 0.831], [0.518, 7.119, 3.844], [9.179, 13.885, 9.853], [11.673, 4.244, 4.42], [6.436, 8.333, 9.451], [12.496, 8.21, 12.568], [1.024, 5.344, 0.277], [12.493, 6.29, 1.025], [0.339, 2.982, 5.267], [3.38, 4.42, 4.671], [11.347, 2.624, 7.982], [8.776, 4.823, 1.517], [12.503, 1.302, 11.486]]}}, "structure_relaxed_by_dft": {"cubic_cell_side_angstrom": 15.116, "positions_angstrom": {"Ge": [[12.848, 5.575, 12.96], [11.84, 14.843, 8.993], [14.512, 3.801, 13.924], [14.043, 2.601, 9.605], [9.046, 13.272, 12.57], [9.741, 1.593, 11.211], [13.901, 12.778, 7.249], [11.772, 14.704, 14.433], [7.221, 8.62, 7.036], [8.769, 7.645, 10.969], [4.712, 6.326, 9.404], [12.926, 8.251, 9.234], [5.613, 14.959, 5.38], [13.326, 8.036, 4.96]], "Sb": [[1.513, 5.117, 11.481], [1.199, 11.481, 9.906], [1.542, 5.778, 6.419], [0.287, 0.461, 0.798], [1.389, 10.384, 4.767], [4.506, 2.764, 11.521], [5.809, 14.431, 9.663], [7.788, 3.318, 4.833], [4.348, 10.827, 4.627], [14.689, 14.458, 11.492], [15.061, 8.712, 14.593], [2.707, 14.263, 12.896], [9.357, 6.419, 3.946], [7.067, 9.107, 0.39], [1.712, 15.061, 5.45], [12.947, 1.7, 5.792], [3.951, 7.245, 13.765], [14.329, 12.973, 13.955], [10.973, 10.045, 8.324], [1.077, 11.947, 2.295], [10.208, 11.405, 1.323], [11.53, 8.047, 2.898], [3.611, 7.193, 2.85], [3.12, 3.558, 15.104], [5.129, 14.576, 14.462], [14.171, 4.598, 2.785], [5.506, 6.518, 5.628], [4.689, 12.175, 7.229], [9.922, 2.578, 2.944], [9.839, 10.625, 4.116], [7.646, 12.489, 4.69], [9.476, 14.813, 4.728], [8.399, 6.507, 13.396], [10.377, 4.566, 12.427]], "Te": [[10.112, 5.711, 9.838], [7.854, 0.248, 2.154], [13.961, 5.245, 10.471], [3.469, 7.947, 6.948], [7.596, 11.41, 7.348], [13.19, 12.379, 9.888], [10.891, 14.088, 1.847], [3.88, 1.076, 7.03], [13.199, 10.608, 5.311], [9.774, 8.616, 14.715], [2.652, 4.138, 9.111], [5.787, 1.793, 3.405], [0.973, 10.928, 12.959], [9.746, 7.809, 7.067], [6.197, 13.097, 12.222], [3.103, 14.984, 10.164], [10.036, 9.938, 11.018], [2.46, 1.751, 2.068], [3.998, 10.691, 9.571], [3.858, 13.48, 3.586], [5.891, 2.097, 14.094], [9.35, 0.631, 13.749], [8.129, 1.218, 6.709], [1.643, 12.408, 6.784], [7.735, 8.795, 3.532], [6.49, 5.014, 7.778], [2.279, 7.866, 11.497], [0.28, 9.124, 8.632], [14.57, 14.063, 3.27], [5.766, 5.28, 11.83], [5.054, 5.312, 1.355], [6.763, 1.959, 10.052], [7.469, 11.89, 0.744], [5.638, 9.338, 12.96], [14.771, 0.221, 7.621], [1.265, 1.635, 13.1], [11.681, 12.188, 13.305], [11.294, 13.472, 6.677], [13.869, 10.348, 1.506], [3.043, 9.086, 0.828], [13.234, 6.565, 7.119], [13.253, 2.398, 0.85], [0.513, 7.161, 3.887], [9.343, 14.207, 9.998], [11.761, 4.283, 4.532], [6.643, 8.574, 9.68], [12.966, 8.215, 12.632], [0.948, 5.433, 0.307], [12.553, 6.269, 1.007], [0.297, 2.985, 5.315], [3.462, 4.516, 4.769], [11.733, 2.719, 8.176], [8.697, 4.794, 1.624], [12.689, 1.422, 11.712]]}}, "run_times": ["melt and quench on a learned NEP in LAMMPS, and an anneal on PET-MAD-S 1.6, 6 runs (98 to 102 atoms): 602 to 907 s each on 4 vCPUs (Intel Xeon).", "r²SCAN+rVV10 relaxation in VASP, 5 runs (98 to 102 atoms): 674 to 1,070 s each on 16 vCPUs (AMD EPYC, Intel Xeon).", "r²SCAN response to a field in VASP, 2 runs (98 to 102 atoms): 2,096 to 3,749 s each on 16 vCPUs (AMD EPYC, Intel Xeon).", "r²SCAN+rVV10 elastic constants in VASP, 5 runs (98 to 102 atoms): 752 to 1,951 s each on 16 vCPUs (AMD EPYC, Intel Xeon).", "HSE06 levels in VASP, 3 runs (98 to 102 atoms): 157 to 206 s each on 16 vCPUs (Intel Xeon).", "r²SCAN optical spectrum in VASP, 3 runs (98 to 102 atoms): 474 to 526 s each on 16 vCPUs (Intel Xeon).", "r²SCAN response to a field in VASP, with no result: 54 s on 16 vCPUs (Intel Xeon).", "r²SCAN+rVV10 force constants in VASP (102 atoms): 922 s on 16 vCPUs (AMD EPYC)."]}